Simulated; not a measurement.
{"material": "amorphous SiO₂/largely crystalline HfO₂ with an oxide layer of 75% Tm and 25% In", "family": "dipole layers between amorphous silica and largely crystalline hafnia", "design": {"dopant": "Tm", "codopant": "In", "share": 25}, "added_cations_1e14_per_cm2": {"In": 1.81, "Tm": 5.44}, "method": "Learned potentials made this structure. NEP89 quenched the two films, and PET-MAD relaxed them, and then, with every mass set to 25 u, melted the middle of the stack at 5000 K, held it at 3200 K for 4.5 ps, cooled it to 1400 K in 9 ps and then to 100 K, and relaxed it. r²SCAN in our DFT code at 500 eV (PAW, Γ point, dipole correction) then relaxed it for up to 12 steps, towards 0.12 eV/Å. Atoms tagged 0 stayed where the potentials put them, and those tagged 2 moved as one body. The undoped stacks' and crystalline oxides' values were calculated beforehand in our DFT code, with the same PAW files. A threshold shift is the vacuum step of a blank, which is the same stack with a layer of HfO₂, less this stack's. The learned potential is poor for open 4f shells, so it melted Lu in place of Tm, and only the DFT relaxation tells the two apart. There Tm is trivalent, with its 4f electrons held in the core, so their levels are left out of the gap.", "check_against_measurements": "This method missed its check: for six elements, differences between mean shifts were 0.32 V off, where 0.25 was allowed and predicting no change gives 0.44. That supports a large change's direction, and not its size. The other quantities are unchecked. No measured shift was compared for In. No measured shift was compared for Tm.", "limits": "There is no silicon channel, gate metal or fixed charge, and the layer was put at the interface by hand. The potentials have no explicit long-range electrostatics. PET-MAD's energies favour large dipoles more than r²SCAN's do, so it probably exaggerates differences between layers. The slab's free faces can set its gap. The melt's height is fixed by an assumed volume for each oxide, which the added thickness mostly repeats.", "note": "This is one small glass. Its step scatters from glass to glass by 0.6 to 1.2 V, depending on the layer, so only the mean of many is a prediction. A state's shares are as our DFT code divides it among the atoms, and another division would give other shares.", "caution": "Some of these results are doubtful; see the notes after them.", "zero_of_the_shifts": "The blank only adds HfO₂ to HfO₂, which should shift nothing, yet its vacuum step lies 0.26 ± 0.05 V from that of the stack with no layer, for an unknown cause. So the zero of these shifts is unsure by about that much, and those from the blank were mostly more negative than the measured ones. This layer's mean shift is negative from the blank and positive from the stack with no layer, so the calculation doesn't show which way it moves a threshold.", "threshold_shift_of_all_cells_V": {"mean": -0.171, "standard_error": 0.075, "cells": 128, "mean_from_the_stack_with_no_layer": 0.094}, "r2SCAN": {"vacuum_step_hafnia_less_silica_eV": -0.858, "slab_gap_eV": 2.042, "highest_filled_state_shares": {"O": 0.95, "Si": 0.01, "Hf": 0.0, "Tm": 0.02, "In": 0.01}, "lowest_empty_state_shares": {"O": 0.51, "Si": 0.04, "Hf": 0.0, "Tm": 0.01, "In": 0.44}, "threshold_shift_V": -0.822, "largest_force_left_eV_per_angstrom": 0.099, "dopants": {"In": {"effective_coordination_number": 4.03, "oxygen_bond_angstrom": 2.12, "share_of_its_oxygens_on_Si": 0.7, "share_of_its_oxygens_on_Hf": 0.4}, "Tm": {"effective_coordination_number": 4.43, "oxygen_bond_angstrom": 2.164, "share_of_its_oxygens_on_Si": 0.68, "share_of_its_oxygens_on_Hf": 0.32}}, "Si_O_Si_bridges": 39, "oxygens_on_one_Si": 18, "O_O_bonds": 0}, "structure_from_the_learned_potentials": {"cell_angstrom": [10.5, 10.5, 29.0], "elements": "O O Si O O Si O Si Si O O O Si O O O O O O O O O O Si O O O O O Si Si O Si Si O O O O Si O O O O Si Si O Si Si Si O O Si Si O Si O O O Si O O O Si O Si O O Si O O O Si O O Hf O O O Hf O Hf O O O O O O Hf O O Hf O O O O O Hf O Hf O Hf O Hf O Hf Hf O Hf Hf Hf O Hf O O Hf O O Hf O Hf O Hf O O O O O O O O Hf Hf O Hf O O O O Hf O Hf O O O O O O Tm O Tm O O In O O O O O Tm Tm O In Tm Tm", "tags": "10111001000001111011110001100110010111100010001010000010110100100001101012122121121112211211112112221122221222212121212211221221111211122221121211111111111111111111", "positions_angstrom": [[5.943, 8.198, 14.327], [4.267, 9.809, 8.683], [0.379, 10.384, 10.826], [7.87, 0.325, 14.322], [0.285, 0.142, 12.385], [1.011, 0.326, 6.636], [6.202, 9.382, 6.762], [4.595, 7.914, 15.116], [4.406, 6.244, 7.104], [1.91, 1.123, 5.534], [3.037, 5.492, 7.495], [6.726, 3.792, 5.075], [10.164, 8.204, 6.523], [0.827, 6.337, 10.153], [3.703, 6.71, 14.54], [2.614, 8.854, 17.716], [8.87, 3.868, 11.021], [7.624, 4.59, 7.493], [3.585, 9.268, 15.202], [7.713, 5.646, 15.398], [1.844, 9.668, 10.351], [3.169, 1.388, 9.958], [8.337, 10.475, 7.753], [10.288, 6.881, 9.064], [7.386, 8.302, 8.801], [1.831, 3.69, 9.21], [9.555, 9.622, 10.229], [5.408, 3.419, 7.356], [9.9, 5.67, 8.058], [2.374, 9.605, 16.322], [2.416, 5.746, 14.762], [10.489, 1.35, 7.341], [3.357, 1.663, 6.061], [1.792, 2.408, 10.188], [8.288, 2.269, 6.421], [0.581, 1.356, 10.052], [2.056, 2.332, 14.315], [9.96, 4.229, 16.298], [8.293, 8.53, 10.186], [9.252, 4.658, 5.571], [2.946, 2.609, 7.342], [0.332, 9.541, 5.91], [0.063, 9.557, 18.421], [2.288, 4.052, 7.67], [7.985, 3.82, 6.102], [8.599, 2.178, 9.057], [7.846, 2.884, 10.318], [4.647, 9.438, 7.142], [2.794, 10.346, 9.219], [0.233, 6.815, 5.888], [1.908, 10.267, 7.86], [6.268, 4.406, 8.346], [8.918, 1.454, 7.659], [4.84, 5.424, 5.738], [8.881, 4.593, 14.995], [10.433, 8.205, 8.137], [9.651, 8.423, 14.044], [6.499, 3.758, 9.788], [7.622, 9.087, 7.416], [9.027, 7.049, 10.209], [4.16, 0.255, 6.288], [5.475, 5.844, 8.313], [2.523, 3.314, 13.085], [4.175, 7.852, 6.894], [10.364, 5.351, 6.526], [8.543, 8.26, 6.363], [1.026, 4.237, 6.669], [0.045, 7.858, 15.24], [7.335, 8.774, 11.396], [4.233, 2.712, 5.144], [7.05, 1.75, 11.197], [5.255, 3.833, 5.76], [1.152, 6.731, 14.956], [6.687, 0.784, 23.865], [6.993, 2.489, 19.764], [6.69, 4.284, 23.875], [1.436, 0.782, 23.866], [8.084, 0.602, 19.611], [2.731, 9.525, 23.497], [8.113, 7.779, 20.126], [7.017, 6.003, 19.851], [9.457, 2.532, 22.106], [5.598, 0.892, 20.167], [2.597, 0.71, 16.48], [5.126, 7.605, 16.603], [9.128, 7.784, 23.918], [6.735, 6.031, 21.913], [4.305, 4.367, 18.73], [5.604, 4.262, 20.315], [6.732, 9.534, 21.908], [1.709, 6.044, 19.829], [0.382, 0.87, 20.233], [2.851, 7.874, 20.031], [5.622, 5.955, 18.398], [6.736, 2.541, 21.911], [7.71, 8.814, 17.892], [9.545, 4.365, 18.434], [1.484, 6.028, 21.913], [2.734, 2.528, 23.499], [6.688, 7.785, 23.867], [6.798, 9.469, 19.68], [8.301, 2.567, 18.056], [7.983, 9.531, 23.492], [4.204, 9.527, 22.106], [0.07, 0.782, 22.392], [7.984, 2.53, 23.496], [5.566, 7.757, 20.216], [7.984, 6.031, 23.498], [2.732, 6.026, 23.501], [0.069, 7.781, 22.392], [3.877, 7.778, 23.924], [4.417, 1.052, 18.127], [3.882, 4.276, 23.925], [8.133, 4.247, 19.971], [5.318, 7.778, 22.396], [3.112, 5.995, 18.334], [4.206, 6.029, 22.113], [9.682, 0.924, 18.375], [1.435, 7.778, 23.868], [0.072, 4.282, 22.396], [1.769, 3.028, 11.676], [1.637, 9.506, 19.76], [9.128, 0.779, 23.917], [9.455, 9.532, 22.1], [5.14, 9.642, 18.408], [3.876, 0.773, 23.919], [1.486, 2.538, 21.912], [0.35, 7.781, 20.269], [0.341, 4.229, 20.197], [2.826, 0.69, 19.481], [4.309, 7.675, 18.551], [5.323, 4.281, 22.4], [5.605, 2.715, 18.295], [1.767, 2.531, 19.812], [2.889, 4.255, 20.17], [4.208, 2.531, 22.112], [1.482, 9.529, 21.91], [9.131, 4.279, 23.919], [5.317, 0.779, 22.394], [0.43, 2.593, 18.249], [9.519, 7.737, 18.612], [1.439, 4.281, 23.874], [2.232, 4.885, 13.358], [9.456, 6.031, 22.109], [2.594, 4.672, 15.924], [4.09, 2.87, 12.929], [0.978, 9.265, 15.56], [9.925, 0.003, 14.292], [9.611, 7.613, 16.513], [10.009, 5.432, 11.672], [8.277, 6.029, 18.189], [5.314, 1.199, 16.17], [5.06, 1.771, 11.467], [8.101, 3.192, 14.744], [9.619, 0.9, 16.361], [3.051, 2.821, 18.037], [0.297, 6.043, 18.41], [9.704, 5.1, 13.688], [6.704, 9.658, 13.098], [1.44, 3.016, 16.338], [4.921, 0.27, 12.859], [7.328, 7.259, 16.467], [7.548, 1.699, 15.945], [3.945, 1.047, 14.608]]}, "structure_after_r2SCAN": {"cell_angstrom": [10.5, 10.5, 29.0], "elements": "O O Si O O Si O Si Si O O O Si O O O O O O O O O O Si O O O O O Si Si O Si Si O O O O Si O O O O Si Si O Si Si Si O O Si Si O Si O O O Si O O O Si O Si O O Si O O O Si O O Hf O O O Hf O Hf O O O O O O Hf O O Hf O O O O O Hf O Hf O Hf O Hf O Hf Hf O Hf Hf Hf O Hf O O Hf O O Hf O Hf O Hf O O O O O O O O Hf Hf O Hf O O O O Hf O Hf O O O O O O Tm O Tm O O In O O O O O Tm Tm O In Tm Tm", "tags": "10111001000001111011110001100110010111100010001010000010110100100001101012122121121112211211112112221122221222212121212211221221111211122221121211111111111111111111", "positions_angstrom": [[5.893, 8.402, 14.211], [4.267, 9.809, 8.683], [0.39, 10.367, 10.78], [7.818, 0.58, 14.235], [0.383, 0.281, 12.302], [1.011, 0.326, 6.636], [6.202, 9.382, 6.762], [4.474, 8.072, 14.872], [4.406, 6.244, 7.104], [1.91, 1.123, 5.534], [3.037, 5.492, 7.495], [6.726, 3.792, 5.075], [10.164, 8.204, 6.523], [0.909, 6.381, 10.075], [3.615, 6.881, 14.198], [2.494, 9.031, 17.489], [8.914, 3.804, 11.031], [7.624, 4.59, 7.493], [3.466, 9.422, 14.966], [7.604, 5.877, 15.168], [1.854, 9.64, 10.337], [3.118, 1.408, 9.941], [8.337, 10.475, 7.753], [10.288, 6.881, 9.064], [7.386, 8.302, 8.801], [1.795, 3.693, 9.182], [9.558, 9.581, 10.26], [5.408, 3.419, 7.356], [9.9, 5.67, 8.058], [2.27, 9.785, 16.098], [2.269, 5.985, 14.429], [10.489, 1.35, 7.341], [3.357, 1.663, 6.061], [1.708, 2.388, 10.12], [8.288, 2.269, 6.421], [0.553, 1.302, 9.927], [1.946, 2.508, 14.137], [9.825, 4.445, 16.124], [8.295, 8.478, 10.193], [9.252, 4.658, 5.571], [2.946, 2.609, 7.342], [0.332, 9.541, 5.91], [-0.032, 9.792, 18.171], [2.288, 4.052, 7.67], [7.985, 3.82, 6.102], [8.599, 2.178, 9.057], [7.858, 2.864, 10.326], [4.647, 9.438, 7.142], [2.79, 10.338, 9.216], [0.233, 6.815, 5.888], [1.908, 10.267, 7.86], [6.268, 4.406, 8.346], [8.918, 1.454, 7.659], [4.84, 5.424, 5.738], [8.768, 4.804, 14.829], [10.433, 8.205, 8.137], [9.468, 8.758, 13.841], [6.501, 3.744, 9.786], [7.622, 9.087, 7.416], [9.048, 7.017, 10.186], [4.16, 0.255, 6.288], [5.475, 5.844, 8.313], [2.402, 3.455, 12.898], [4.175, 7.852, 6.894], [10.364, 5.351, 6.526], [8.543, 8.26, 6.363], [1.026, 4.237, 6.669], [-0.083, 8.107, 14.945], [7.29, 8.738, 11.353], [4.233, 2.712, 5.144], [7.036, 1.717, 11.17], [5.255, 3.833, 5.76], [1.048, 7.037, 14.517], [6.622, 1.018, 23.615], [6.902, 2.736, 19.525], [6.625, 4.517, 23.625], [1.37, 1.016, 23.616], [7.991, 0.815, 19.356], [2.666, 9.758, 23.247], [8.042, 8.038, 19.851], [6.941, 6.249, 19.602], [9.392, 2.766, 21.856], [5.506, 1.13, 19.898], [2.51, 0.881, 16.254], [4.93, 7.721, 16.368], [9.063, 8.018, 23.668], [6.67, 6.264, 21.664], [4.228, 4.586, 18.482], [5.532, 4.473, 20.062], [6.667, 9.768, 21.658], [1.629, 6.271, 19.584], [0.308, 1.101, 19.99], [2.777, 8.098, 19.802], [5.535, 6.174, 18.175], [6.671, 2.774, 21.662], [7.606, 9.037, 17.598], [9.458, 4.608, 18.236], [1.418, 6.262, 21.664], [2.669, 2.762, 23.25], [6.622, 8.019, 23.617], [6.719, 9.688, 19.415], [8.229, 2.796, 17.86], [7.918, 9.764, 23.242], [4.138, 9.76, 21.856], [0.004, 1.016, 22.142], [7.919, 2.764, 23.246], [5.497, 7.987, 19.969], [7.919, 6.264, 23.249], [2.667, 6.259, 23.251], [0.004, 8.014, 22.143], [3.812, 8.012, 23.674], [4.343, 1.268, 17.911], [3.817, 4.51, 23.676], [8.052, 4.484, 19.754], [5.253, 8.012, 22.146], [3.019, 6.202, 18.097], [4.141, 6.262, 21.863], [9.627, 1.169, 18.188], [1.37, 8.011, 23.619], [0.007, 4.515, 22.146], [1.529, 3.109, 11.564], [1.553, 9.714, 19.516], [9.063, 1.012, 23.667], [9.39, 9.766, 21.85], [5.044, 9.848, 18.153], [3.811, 1.006, 23.669], [1.421, 2.772, 21.662], [0.269, 8.012, 20.006], [0.278, 4.481, 19.97], [2.734, 0.91, 19.233], [4.216, 7.885, 18.319], [5.258, 4.514, 22.15], [5.544, 2.941, 18.027], [1.711, 2.763, 19.58], [2.83, 4.472, 19.933], [4.143, 2.764, 21.862], [1.417, 9.763, 21.66], [9.066, 4.513, 23.67], [5.252, 1.012, 22.144], [0.351, 2.85, 18.065], [9.445, 7.96, 18.332], [1.374, 4.514, 23.624], [2.065, 5.053, 13.039], [9.391, 6.265, 21.86], [2.372, 4.923, 15.603], [3.951, 3.01, 12.683], [0.866, 9.478, 15.344], [9.888, 0.331, 14.168], [9.541, 7.782, 16.24], [10.297, 5.243, 11.609], [8.197, 6.258, 17.956], [5.216, 1.386, 15.952], [5.025, 1.877, 11.321], [7.975, 3.419, 14.554], [9.666, 1.27, 16.167], [2.967, 3.043, 17.775], [0.22, 6.276, 18.168], [9.682, 5.243, 13.567], [6.738, 9.848, 12.963], [1.288, 3.209, 16.131], [4.874, 0.387, 12.707], [7.203, 7.533, 16.163], [7.443, 1.96, 15.812], [3.853, 1.189, 14.411]]}, "notes_on_the_results": {"known_limit": "Where our DFT code holds a lanthanide's 4f shell in the core, it uses pslibrary's PAW files with an added f projector. That projector was set by agreement with VASP, so a repeat in VASP isn't wholly independent. "}, "run_times": ["melt and quench of 2 cells with the learned potential PET-MAD, 64 runs (164 atoms): 2,062 to 6,628 s each on 4 vCPUs (AMD EPYC, Intel Xeon).", "r²SCAN relaxation in our DFT code, 128 runs (164 atoms): 166 to 1,168 s each on 16 vCPUs (AMD EPYC, Intel Xeon).", "HSE06 single point in our DFT code, 4 runs (164 atoms): 522 to 1,091 s each on 16 vCPUs (AMD EPYC, Intel Xeon)."]}